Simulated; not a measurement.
{"formula": "LaNi2Ge2", "space_group": "I4/mmm", "property": "optical response and colour of a metal", "method": {"name": "r²SCAN", "program": "dft", "known_error": "In our tests on 21 metals, its reflectance near 633 nm missed the measured one by 4 percentage points in the median, but by 19 to 28 in copper, TiN and AuAl₂, and in an earlier test by 38 in VN."}, "notes": ["The spectrum is that of independent particles, without local fields or spin–orbit coupling. The free electrons' damping isn't calculated, but taken as 0.1 eV. The transitions between bands are smeared by 0.1 eV, and their lifetimes, which would smooth peaks and dips, are left out.", "A reflectance is a flat surface's at normal incidence, and the colour is that of its mirror reflection in daylight. They and ε are means over polarisations. The film is free-standing and has that mean ε, and the sunlight is AM1.5G. The sphere is far smaller than the wavelength, and a value for a range is a mean over photon energy.", "r²SCAN misplaces the f levels of La, so the transitions from or to them are unreliable.", "The lowest plasmon is taken as the first energy at which ε₁ rises through zero with an ε₂ under 2, or under 5 if that zero is sharp. The strongest peak of energy loss can lie far higher. Over 8 eV ε₁ often grazes zero, so the plasmon can be many eV wide, and another zero could have counted. Its energy hasn't been tested against measurement."], "values": {"unscreened_plasma_energy_of_free_electrons_eV": 4.65, "least_unscreened_plasma_energy_over_polarisations_eV": 4.29, "polarisation_of_plasmon_and_onset": "along c", "lowest_plasmon_eV": 14.09, "interband_onset_eV": null, "reflectance_percent": {"450 nm": 42, "550 nm": 41, "633 nm": 42, "650 nm": 42}, "permittivity_at_633_nm": {"ε1": 2.9, "ε2": 12}, "interband_ε2": {"0.5 eV": 45, "0.75 eV": 23, "1 eV": 14, "1.25 eV": 11, "1.5 eV": 9.2, "2 eV": 12, "3 eV": 9.2, "5 eV": 11}, "colour_CIELAB": {"L*": 70, "a*": 1, "b*": 1, "C*": 1}, "sunlight_absorbed_by_an_opaque_piece_percent": 48, "daylight_through_a_10_nm_film_percent": 36, "width_of_hyperbolic_range_eV": 0.0, "absorption_of_a_small_sphere_in_water_um2_per_um3": {"400 to 700 nm": 18, "700 to 1350 nm": 10}, "mean_interband_ε2_from_800_to_2500_nm": 18}, "structure": {"cell": {"a": 4.185, "c": 9.889}, "sites": [["La", "2a", 0, 0, 0], ["Ni", "4d", 0, 0.5, 0.25], ["Ge", "4e", 0, 0, 0.3635]], "relaxed_in": "r²SCAN", "starting_structure": "a calculated one from the Materials Project"}, "ground_state": {"method": "r²SCAN", "program": "dft", "energy_above_hull_meV_per_atom": 0, "magnetic_order": "none"}, "notes_on_the_results": {"notes": ["The DFT code found the electrons' ground state again for the spectrum, with its own PAW datasets, at the structure that an earlier build had relaxed. The spectrum's ε₁ includes, at each photon energy, the part from the empty bands above those that are summed, and from the atoms' cores where their datasets allow that.", "The free electrons' plasma energy is 4.65 eV (4.3 across c and 5.3 along c). The plasmon is given for light polarised along c, where the crystal conducts best. That polarisation's ε₁ first rises through zero at 1.70 eV, but with an ε₂ of 6.3 that is too damped to count as a plasmon. The lowest zero that is sharp, or has little loss, is the plasmon at 14.09 eV.", "Up to 8 eV, the mean ε₂ of the transitions between bands has local peaks of 12 at 2.0 eV and 12 at 4.9 eV. For light polarised along c, the ε₂ of the transitions between bands is already over 1 at 0.3 eV, the lowest energy that is looked at, so no onset is given. A clear window, in which it stays under 1 just above the plasmon, is looked for only where the plasmon lies under 5 eV.", "At 633 nm, depending on the polarisation, it reflects 44% across c and 37% along c, a contrast of 8 points by the unrounded values.", "Between 0.5 and 5 eV, a small sphere of it in water absorbs with its most prominent peak at 1.59 eV, where its cross-section for each volume is 17 μm² per μm³ and ε is −3.4 + 5.6i for the polarisation that absorbs most. By 5 eV that cross-section has risen further, to 41. The sphere's plasmon needs ε₁ near −3.5 and a small ε₂.", "From 4.92 eV to 5.94 eV, ε₁ is negative for one polarisation and positive for another, and that is the widest of several such stretches. But to count as hyperbolic it has to be larger in size than ε₂ in both, and no such range is 0.05 eV wide. Within that stretch it comes nearest at 5.84 eV, where ε is 2.0 + 11i across c and −1.6 + 7.5i along c."]}, "run_times": {"this_property": ["r²SCAN single point with independent-particle optics (5 atoms, 864 k-points, 50 empty bands, k·p interpolation between the k-points): 7.6 min on 16 vCPUs (Intel Xeon)."]}}